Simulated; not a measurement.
{"formula": "ScZr2Mn9", "space_group": "C2", "property": "plasma frequency and Fermi velocity", "method": {"name": "r²SCAN", "program": "The DFT code and BoltzTraP2 26.3.1", "known_error": "In our tests on 28 metals, its plasma frequencies missed the measured ones by 13% in the median and were mostly too high, most of all in the magnets Fe and FeSn, at 1.7 and 2.6 times the measured."}, "notes": ["BoltzTraP2 interpolated the bands from 410 irreducible k-points. The sums over the Fermi surface are at 300 K, without spin–orbit coupling. The plasma frequency is Drude's, unscreened. All electrons are taken to have one mean free path λ, which isn't calculated. Correlations that make electrons heavier are left out.", "These are the figures of the magnetic order that is given, and can change much with that order.", "The remaining notes are on the crystal's structure and ground state.", "A non-collinear magnetic order, of which none was calculated, may be lower.", "r²SCAN can give a metal moments that are too large, or that the real one lacks, and can choose the wrong order.", "r²SCAN's large moments on Mn made several metals' volumes over 5% too large in our tests."], "structure": {"cell": {"a": 9.057, "b": 5.209, "c": 8.896, "beta": 109.4}, "sites": [["Sc", "2a", 0, 0, 0], ["Zr", "4c", 0.1446, 0.9801, 0.4273], ["Mn", "2b", 0, 0.4934, 0.5], ["Mn", "4c", 0.0819, 0.4681, 0.2475], ["Mn", "4c", 0.1624, 0.2183, 0.7463], ["Mn", "4c", 0.1675, 0.5159, 0.9983], ["Mn", "4c", 0.1684, 0.7325, 0.7432]], "relaxed_in": "r²SCAN", "starting_structure": "a calculated one from the Alexandria database"}, "values": {"plasma_frequency_eV": 0.87, "rms_fermi_velocity_1e5_m_per_s": 0.86, "resistivity_times_mean_free_path_1e-16_ohm_m2": 62.8, "lowest_plasma_frequency_eV": 0.83, "highest_plasma_frequency_eV": 0.92, "resistivity_times_mean_free_path_along_best_axis_1e-16_ohm_m2": 57.9, "resistivity_times_mean_free_path_along_worst_axis_1e-16_ohm_m2": 68.7}, "ground_state": {"method": "r²SCAN", "program": "dft", "energy_above_hull_meV_per_atom": 54, "magnetic_order": "antiferromagnetic"}, "notes_on_the_results": {"notes": ["The plasma frequency is 0.92 eV along b, 0.86 normal to the bc plane and 0.83 along c, with a root mean square of 0.87. On their own k-mesh, these sums have 0.65 states per eV and atom at the Fermi level.", "The resistivity times λ is 57.9 × 10⁻¹⁶ Ω m² along b, 62.9 at 6° from the normal to the bc plane and 68.7 at 6° from c, with a harmonic mean of 62.8.", "The remaining notes are on the crystal's structure and ground state.", "The crystal's relaxation began in space group R-3m with 12 atoms in the primitive cell, and didn't keep that symmetry."]}, "run_times": {"this_property": ["r²SCAN single point with band energies, 8 runs (24 atoms, 240 k-points, spin-polarised): from 2.1 min (bands at 63 k-points) to 4.4 min (bands at 160 k-points) on 16 vCPUs (AMD EPYC), summing to 28 min.", "BoltzTraP2, band interpolation and Boltzmann transport, 3 runs (24 atoms, 28 bands): from 5 s (63 irreducible k-points) to 6 s (410 irreducible k-points) on 4 vCPUs (Intel Xeon), summing to 16 s.", "Together these used 7.5 vCPU-hours."]}}